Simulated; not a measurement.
{"formula": "KAgCu2Te2", "space_group": "C2/m", "property": "orbital make-up of the electronic states", "method": {"name": "r²SCAN+rVV10, with Löwdin's projections of the states", "program": "our DFT code", "known_error": "In our tests on 61 crystals, our DFT code and VASP agreed within 0.05 eV on a centre and 1 point on a share nine times in ten, but another choice of orbitals often changes a share by 10 to 60% of itself, and typically moves a centre by 0.1 eV, or by 0.3 for an early metal's d and 0.7 for a metal's p."}, "notes": ["Our DFT code projects the states on free atoms' orbitals, made orthogonal by Löwdin's method, and our own script averages over energy, so counts and shares are approximate.", "A shell's centre is the mean energy of the middle 80% of its filled states, over all its element's atoms, and its marks are the means around their 10% and 90% points. Its count includes its share of the bonds, so a formally empty shell has one too.", "Energies are from the valence-band top, and states are counted down to −12 eV, or −17 for K 3p, Te 5s and Te 5p. A shell may have gaps between its marks, so its centre is a mean and needn't be a level. Weight in a distant band can pull a mark far out, and the centre too.", "The shares of the highest filled and the lowest empty state are means over any states that are degenerate with them. Those within 0.3 eV can differ, since a flatter band nearby can outweigh that state.", "These states are calculated without spin–orbit coupling, which would split Te 5p.", "The remaining notes are on the crystal's structure and ground state.", "r²SCAN+rVV10 puts Cu's and Ag's filled d levels too high, so such a compound's gap is typically 0.6 to 1.1 eV too narrow, and can close."], "caution": "Some of these results are doubtful; see the notes after them.", "values": {"filled_shells": {"K 3p": {"electrons_per_atom": 6.0, "centre_eV": -15.07, "lower_mark_eV": -15.1, "upper_mark_eV": -15.0}, "Ag 4d": {"electrons_per_atom": 9.9, "centre_eV": -4.98, "lower_mark_eV": -5.9, "upper_mark_eV": -3.4}, "Cu 3d": {"electrons_per_atom": 9.8, "centre_eV": -2.82, "lower_mark_eV": -4.1, "upper_mark_eV": -1.7}, "Te 5s": {"electrons_per_atom": 1.8, "centre_eV": -11.9, "lower_mark_eV": -12.4, "upper_mark_eV": -8.1}, "Te 5p": {"electrons_per_atom": 4.9, "centre_eV": -3.35, "lower_mark_eV": -5.8, "upper_mark_eV": -1.0}}, "shares_within_0.3_eV_of_the_valence_band_top_percent": {"Te 5p": 67, "Cu 3d": 28, "Ag 4d": 2, "the rest": 3}, "shares_within_0.3_eV_of_the_conduction_band_bottom_percent": {"Te 5p": 25, "Te 5s": 19, "Cu 3d": 6, "the rest": 49}, "shares_of_the_highest_filled_state_percent": {"Te 5p": 72, "Cu 3d": 24, "Ag 4d": 2, "the rest": 1}, "shares_of_the_lowest_empty_state_percent": {"Te 5s": 26, "Te 5p": 18, "Cu 3d": 6, "the rest": 50}}, "structure": {"cell": {"a": 16.891, "b": 4.272, "c": 8.735, "beta": 113.29}, "sites": [["K", "4i", 0.1379, 0, 0.0656], ["Ag", "4i", 0.3099, 0, 0.5579], ["Cu", "4i", 0.0531, 0, 0.4171], ["Cu", "4i", 0.4202, 0, 0.4066], ["Te", "4i", 0.1893, 0, 0.7008], ["Te", "4i", 0.4878, 0, 0.7703]], "relaxed_in": "r²SCAN+rVV10", "starting_structure": "a calculated one, made by putting other elements into a structure from the Materials Project or the Crystallography Open Database and relaxing it with the learned potential PET-OMat"}, "ground_state": {"method": "r²SCAN+rVV10", "program": "our DFT code", "energy_above_hull_meV_per_atom": 15, "magnetic_order": "none"}, "notes_on_the_results": {"notes": ["The highest energy at which K 3p holds most of the states is −15.00 eV, and the next band begins 2.15 eV above that.", "The rest of the states lies in shells that aren't named, such as most elements' outer s, or in no orbital, as between the atoms. At the conduction-band bottom it is so large that the named shells are a poor description. Most metals' empty p shells aren't projected on, so their neighbours' counts and shares take in part of that weight."]}, "run_times": {"this_property": ["Our DFT code, r²SCAN+rVV10 single point with density of states (12 atoms, 196 k-points, 1,372-point k-mesh for the density of states): 1.8 min on 16 vCPUs (Intel Xeon)."]}}